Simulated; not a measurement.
{"material": "amorphous Si₁₈Te₈₂", "nominal_atomic_percent": {"Si": 18.0, "Te": 82.0}, "how_its_cells_were_made": "A learned potential (a NEP) cooled 6 melts of about 100 atoms (starting temperature 1200 K) at 0.7 K/ps, under 0.3 GPa, and another, PET-MAD, annealed them. VASP, in r²SCAN+rVV10 without spin, then relaxed each glass's atoms and volume at 0 K. The melts were cooled under a load, which was chosen to bring six trial glasses near their measured densities. So fast a quench leaves more disorder than a real glass has, and the composition may really crystallise or unmix.", "cell": "Number 2 of 6. One cell's values scatter about the glass's.", "atoms_in_the_cell": {"Si": 18, "Te": 82}, "structure": {"method": "A learned potential's quench, last relaxed in r²SCAN+rVV10 by our DFT code.", "cubic_cell_side_angstrom": 15.293, "positions_angstrom": {"Si": [[12.45, 7.57, 0.41], [3.45, 3.17, 13.59], [1.06, 9.61, 3.17], [9.24, 1.37, 9.59], [9.69, 9.93, 5.18], [0.46, 8.19, 6.49], [7.18, 8.63, 0.46], [13.04, 4.33, 2.41], [0.57, 1.22, 10.47], [15.26, 0.24, 2.39], [7.81, 7.36, 7.3], [4.36, 6.53, 14.53], [9.29, 5.04, 9.72], [7.86, 8.85, 4.09], [2.26, 13.29, 4.19], [8.25, 9.33, 8.5], [12.77, 5.17, 13.72], [9.92, 9.06, 10.17]], "Te": [[1.28, 13.45, 1.87], [7.35, 13.57, 10.74], [12.6, 6.8, 2.79], [3.28, 13.05, 8.78], [13.98, 10.74, 13.87], [2.41, 0.91, 13.77], [9.52, 13.99, 0.23], [6.98, 2.48, 2.24], [5.48, 11.9, 7.67], [3.07, 1.5, 10.03], [3.43, 4.12, 11.18], [12.85, 15.05, 1.73], [1.55, 4.75, 7.31], [7.38, 2.19, 11.05], [9.19, 0.01, 5.14], [4.22, 3.4, 6.42], [9.74, 2.85, 0.94], [6.96, 5.89, 9.19], [14.45, 2.16, 8.55], [13.36, 9.03, 11.69], [12.7, 3.19, 0.13], [5.36, 11.46, 12.83], [1.43, 8.21, 11.83], [4.0, 12.34, 15.09], [5.92, 9.75, 9.45], [7.8, 2.33, 4.96], [4.0, 7.12, 12.06], [14.39, 10.34, 6.41], [1.99, 10.51, 10.35], [7.75, 11.04, 0.84], [10.12, 3.24, 8.11], [1.28, 7.32, 4.28], [1.5, 12.74, 12.34], [5.18, 14.8, 0.21], [11.08, 6.81, 9.87], [1.28, 9.43, 0.73], [11.98, 0.56, 4.8], [15.26, 14.02, 10.38], [12.29, 12.94, 13.14], [9.6, 6.27, 5.89], [10.54, 11.77, 3.65], [7.37, 14.44, 1.94], [8.87, 11.35, 7.13], [11.18, 0.43, 10.96], [0.5, 13.74, 5.9], [2.53, 4.95, 15.2], [6.02, 7.98, 5.61], [3.53, 6.46, 8.35], [14.54, 6.87, 14.47], [7.35, 8.44, 13.2], [2.62, 8.97, 7.65], [9.47, 10.08, 12.43], [14.04, 10.46, 3.66], [5.82, 2.7, 14.34], [15.28, 2.49, 12.59], [6.42, 10.74, 3.22], [4.44, 14.59, 4.57], [3.77, 0.61, 6.94], [8.66, 7.35, 2.16], [13.8, 14.86, 14.31], [9.19, 4.04, 12.01], [6.58, 5.36, 14.08], [10.71, 6.56, 14.14], [13.17, 4.86, 5.96], [9.28, 1.08, 14.19], [0.13, 1.03, 4.82], [4.6, 13.78, 11.43], [12.08, 10.07, 0.57], [11.87, 13.04, 5.74], [8.01, 14.85, 8.34], [12.51, 0.14, 8.55], [1.02, 2.2, 1.19], [0.08, 3.88, 3.27], [11.44, 8.33, 6.1], [13.12, 4.14, 11.47], [14.67, 6.53, 8.04], [3.7, 3.85, 3.74], [6.07, 5.03, 3.02], [4.65, 8.46, 0.85], [2.89, 10.86, 4.46], [11.95, 10.59, 9.82], [11.4, 3.44, 4.1]]}}, "density": {"method": "The volume that VASP's r²SCAN+rVV10 gave after the learned potential's quench.", "known_error": "It was about 4% under the measured density in 32 chalcogenide glasses and films.", "g_per_cm3": 5.09}, "thermal_conductivity": {"method": "Calculated by the harmonic theory of Allen and Feldman, in r²SCAN+rVV10 without spin, by our plane-wave PAW DFT code. That relaxed the cell's atoms again at its volume, to 0.003 eV/Å, and found its force constants by perturbation theory, at 300 eV and Γ. They were interpolated to 4×4×4 wavevectors, with the long-ranged forces of the Born charges. A mode's diffusivity sums its couplings to the others by the heat flux, and we gave that sum's delta function a Gaussian's standard deviation of 0.28 meV, which is four spacings of the lower half of the modes. The modes have Bose–Einstein statistics, and the structure is frozen at every temperature. Anharmonicity, the long free paths of sound waves, any electrons' heat and a film's interfaces are left out.", "known_error": "It usually reads low, and it failed its check on changes. For about 35 chalcogenide glasses and films at room temperature, it gave a median of about 0.75 of the measured value, and 0.6 to 1.15 for eight in ten. Most bulk selenides read about 0.7, as did Ge₂Sb₂Te₅, the best-measured film, while one laboratory's films and two Te-rich glasses mostly read high. It followed the changes among bulk Ge–Ga–Se glasses, but among like tellurides it did worse than assuming none. Other temperatures are unchecked, and many such glasses soften or crystallise below 600 K.", "at_300_k_w_per_m_k": 0.123, "along_x_y_and_z_at_300_k_w_per_m_k": [0.117, 0.138, 0.114], "by_temperature_w_per_m_k": {"100 K": 0.116, "150 K": 0.12, "200 K": 0.122, "250 K": 0.123, "300 K": 0.123, "400 K": 0.124, "500 K": 0.124, "600 K": 0.124}}, "dielectric_response": {"method": "Perturbation theory in r²SCAN+rVV10 by our DFT code, on one shifted k-point, with the ions' part from the harmonic modes at Γ. One soft mode can dominate that part in a cell.", "known_error": "These weren't checked against measurements, and defect levels in a quenched cell's gap can inflate them. In 99 chalcogenide cells the electronic constant was a median 6% above that of a method in VASP, and the static one 9%. In this cell, the program warned that the k-points may be too few for this response.", "electronic_dielectric_constant": 14.1, "static_dielectric_constant": 24.1, "mean_born_charges_e": {"Si": 1.93, "Te": -0.42}}, "run_times": ["r²SCAN+rVV10 relaxation, perturbation theory with a field and Allen–Feldman sums in our DFT code (100 atoms): 2,866 s on 16 vCPUs (AMD EPYC)."]}